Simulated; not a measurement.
{"material": "amorphous Mo₆₇Si₃₃", "family": "amorphous metals", "design": {"base": "Mo", "second": "Si", "second_percent": 33, "third": null, "third_percent": 0, "fourth": null, "fourth_percent": 0}, "nominal_atomic_percent": {"Mo": 67.0, "Si": 33.0}, "method": "One cell of this glass, which learned potentials quenched from the melt and DFT then relaxed. One cell's values scatter about the glass's. So fast a quench leaves more disorder than a real glass has, and the composition may really crystallise or unmix. VASP then calculated the cells in r²SCAN at one k-point, without spin. A cell counts as relaxed if no force is over 0.15 eV/Å. For the moduli, our DFT code relaxed the atoms of this cell further, to a tolerance of 0.01 eV/Å, in r²SCAN at one k-point, at VASP's volume and with spin treated as in VASP. No atom moved by more than 0.01 Å. Our DFT code then relaxed the atoms again under each of six strains, at ±1%. A cell gives no moduli if an atom then moves by over 0.15 Å. One k-point is coarse for a metal, so a finer mesh could move the moduli either way. The moduli are Voigt's averages, an upper bound. Neighbours are counted within the mean of their solid-angle shells, and their means are over the atoms. The mean bond length averages each kind of bond's median. The formation energy is from the elements' crystals and molecules, whose runs had their own cutoff and k-meshes, with no correction.", "check_against_measurements": {"summary": "Against measurements on amorphous metals, this method's mean error, and its root-mean-square error in a change, were: density 3% high and 9% (31 cases); Young's modulus 9% low and 17% (58 cases, and 2 with no value). Over amorphous materials of all sorts, they were 1% high and 2% for 50 bond lengths, and 1% high and 13% for 53 coordination numbers. No formation energy or thermal conductivity was compared. Magnetisations were compared almost only for alloys rich in Fe, Co and Ni. The spins start parallel, so a dilute alloy can keep a moment here and really be no ferromagnet, as Co₄₅Y₅₅ did, with 0.12 T. Moduli for which DFT relaxed the atoms under strain, as here, weren't compared with measurements. In those that were, a learned potential proposed how the atoms shift, which relaxes them less fully, and so gives stiffer values. So this record's method is probably further below measured moduli, on average, than that comparison shows.", "properties": {"density": {"bar": "missed, with an error in a change of 9%, against a bar of 5.5% and 80% for predicting no change", "least_change_taken_as_resolved": "10%"}, "Young's modulus": {"bar": "unchecked", "least_change_taken_as_resolved": "22%"}}}, "atoms_in_the_cell": {"Mo": 67, "Si": 33}, "density_g_per_cm3": 8.211, "youngs_modulus_gpa": 173.76, "mean_coordination": 12.4, "mean_bond_length_angstrom": 2.796, "formation_energy_ev_per_atom": -0.07, "bulk_modulus_gpa": 226.253, "shear_modulus_gpa": 63.324, "failures": [], "structure_from_the_learned_potential": {"cubic_cell_side_angstrom": 11.423, "positions_angstrom": {"Mo": [[3.617, 7.242, 7.652], [3.412, 9.726, 0.153], [9.054, 7.335, 4.337], [0.235, 7.313, 2.267], [2.999, 3.026, 1.934], [7.784, 10.021, 1.943], [6.317, 7.138, 8.664], [5.097, 9.433, 6.954], [2.553, 9.484, 2.926], [6.432, 7.045, 2.672], [5.24, 5.077, 1.3], [0.069, 3.21, 1.863], [7.414, 10.831, 6.114], [1.13, 2.349, 6.371], [9.464, 3.039, 7.153], [9.654, 1.002, 5.417], [9.723, 9.529, 6.816], [7.26, 10.03, 8.669], [3.801, 6.801, 10.434], [3.432, 7.259, 1.711], [11.326, 8.644, 9.061], [10.489, 9.68, 0.413], [5.878, 7.887, 0.281], [2.436, 9.373, 8.783], [8.681, 4.932, 9.301], [0.164, 5.408, 4.506], [9.937, 0.387, 2.351], [8.852, 7.661, 8.831], [4.245, 2.686, 7.677], [2.223, 1.539, 9.127], [6.841, 9.099, 4.334], [0.384, 11.009, 4.82], [7.565, 5.465, 6.77], [8.063, 8.868, 10.899], [7.976, 5.966, 0.235], [1.432, 5.353, 11.418], [2.833, 9.143, 5.611], [5.82, 2.714, 3.372], [4.842, 10.792, 4.448], [9.429, 5.421, 2.438], [2.251, 4.538, 8.646], [10.409, 7.031, 11.215], [7.036, 3.141, 10.843], [5.836, 10.894, 11.265], [1.273, 0.372, 1.695], [4.173, 5.08, 3.643], [10.978, 1.08, 10.933], [5.403, 6.735, 5.757], [4.358, 11.277, 8.964], [1.177, 7.049, 6.92], [3.868, 2.246, 4.954], [8.95, 2.785, 3.497], [2.735, 0.113, 6.698], [7.025, 2.343, 5.849], [3.833, 3.922, 10.604], [11.06, 5.719, 9.044], [7.169, 1.299, 1.642], [2.893, 4.85, 6.111], [9.968, 6.593, 6.758], [0.083, 0.371, 7.941], [7.011, 4.963, 4.039], [11.392, 3.102, 9.065], [6.88, 1.211, 8.608], [8.379, 0.304, 11.05], [0.073, 8.332, 4.77], [4.214, 0.484, 2.188], [2.353, 6.873, 4.348]], "Si": [[0.305, 4.603, 6.907], [9.76, 10.428, 9.463], [5.019, 1.953, 9.935], [5.156, 9.526, 2.081], [7.456, 3.975, 1.773], [1.852, 3.511, 4.109], [1.43, 8.138, 0.136], [3.255, 0.829, 11.331], [6.785, 3.582, 8.159], [5.254, 0.627, 6.635], [9.234, 4.745, 5.073], [9.28, 2.43, 0.883], [1.813, 5.286, 2.426], [5.937, 5.384, 10.342], [5.137, 2.469, 0.899], [0.058, 9.769, 2.641], [7.511, 8.157, 6.625], [10.386, 4.534, 11.35], [9.04, 7.861, 1.76], [9.335, 10.047, 4.21], [5.347, 4.173, 5.744], [0.805, 9.647, 6.894], [4.491, 8.13, 3.954], [1.521, 2.78, 11.235], [4.943, 8.961, 9.574], [7.561, 0.551, 3.924], [0.029, 1.892, 3.9], [9.006, 0.489, 7.728], [4.744, 5.124, 8.123], [9.075, 2.321, 9.603], [2.508, 0.444, 4.039], [1.169, 10.631, 10.585], [1.679, 6.937, 9.381]]}}, "structure_relaxed_by_dft": {"cubic_cell_side_angstrom": 11.415, "positions_angstrom": {"Mo": [[3.575, 7.234, 7.667], [3.43, 9.758, 0.163], [9.041, 7.305, 4.233], [0.299, 7.33, 2.25], [3.032, 3.002, 1.964], [7.851, 10.001, 1.944], [6.341, 7.116, 8.71], [5.122, 9.389, 6.897], [2.599, 9.539, 2.949], [6.403, 7.05, 2.631], [5.228, 5.102, 1.271], [0.043, 3.265, 1.911], [7.43, 10.885, 6.158], [1.104, 2.235, 6.355], [9.5, 3.155, 7.09], [9.634, 0.975, 5.395], [9.713, 9.497, 6.816], [7.219, 9.997, 8.648], [3.763, 6.74, 10.418], [3.4, 7.334, 1.68], [11.29, 8.654, 9.155], [10.512, 9.712, 0.453], [5.89, 7.892, 0.212], [2.44, 9.334, 8.796], [8.61, 4.918, 9.23], [0.165, 5.474, 4.47], [9.929, 0.36, 2.378], [8.854, 7.623, 8.749], [4.214, 2.697, 7.722], [2.225, 1.509, 9.138], [6.845, 9.146, 4.294], [0.383, 10.956, 4.797], [7.515, 5.443, 6.733], [8.177, 8.844, 10.839], [7.96, 5.986, 0.173], [1.318, 5.3, 11.402], [2.758, 9.128, 5.611], [5.815, 2.711, 3.421], [4.821, 10.804, 4.518], [9.457, 5.404, 2.409], [2.271, 4.525, 8.67], [10.455, 6.999, 11.163], [7.073, 3.15, 10.834], [5.877, 10.852, 11.265], [1.318, 0.43, 1.671], [4.181, 5.162, 3.607], [10.939, 1.036, 10.955], [5.357, 6.743, 5.8], [4.357, 11.288, 9.021], [1.143, 7.024, 6.935], [3.836, 2.261, 5.0], [8.905, 2.763, 3.535], [2.724, 0.066, 6.768], [6.967, 2.279, 5.818], [3.75, 3.831, 10.636], [10.986, 5.643, 8.968], [7.207, 1.326, 1.635], [2.894, 4.889, 6.144], [9.946, 6.527, 6.682], [0.085, 0.352, 7.923], [6.994, 5.015, 3.985], [0.08, 3.094, 9.082], [6.894, 1.214, 8.626], [8.396, 0.341, 11.035], [0.027, 8.334, 4.754], [4.301, 0.503, 2.223], [2.329, 6.863, 4.314]], "Si": [[0.35, 4.548, 6.865], [9.754, 10.454, 9.439], [5.082, 1.958, 9.98], [5.202, 9.518, 2.095], [7.448, 3.997, 1.763], [1.837, 3.547, 4.15], [1.454, 8.134, 0.098], [3.296, 0.9, 11.382], [6.727, 3.561, 8.117], [5.229, 0.618, 6.69], [9.216, 4.741, 5.021], [9.293, 2.454, 0.92], [1.838, 5.256, 2.393], [5.9, 5.331, 10.315], [5.194, 2.531, 0.939], [0.122, 9.779, 2.63], [7.466, 8.122, 6.577], [10.277, 4.489, 11.305], [9.089, 7.837, 1.717], [9.348, 10.05, 4.232], [5.323, 4.185, 5.719], [0.769, 9.604, 6.939], [4.486, 8.127, 3.957], [1.492, 2.695, 11.315], [4.88, 8.935, 9.524], [7.479, 0.485, 3.89], [0.011, 1.928, 3.945], [9.028, 0.553, 7.725], [4.794, 5.144, 8.09], [9.121, 2.362, 9.572], [2.505, 0.466, 4.06], [1.163, 10.614, 10.574], [1.603, 6.898, 9.385]]}}, "run_times": ["tight r²SCAN relaxation in our DFT code, 6 runs (100 atoms): 20 to 61 s each on 16 vCPUs (AMD EPYC).", "r²SCAN relaxations in our DFT code at a strain of each sign, 22 runs (100 atoms): 57 to 205 s each on 16 vCPUs (AMD EPYC, Intel Xeon)."]}